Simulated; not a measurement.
{"case": "S in place of Si at the interface of C49-TiSi₂(021) on Si(110)", "method": "The results below are calculated by density functional theory, and not measured. Each follows the name of its functional. The learned potential PET-MAD relaxed 304 starting structures. From its lowest, undistorted sites and displacements of the best, r²SCAN in our DFT code (PAW, 500 eV, Gaussian smearing of 0.1 eV) relaxed 30 to 0.02 eV/Å on a shifted 3×3 k-mesh, and gave the listed sites' values on 5×5. The slab has a dipole correction. Its two ends are held, at the distance that PET-MAD's relaxation or else the clean cell gave, unless r²SCAN's stress across it was over 0.3 GPa and so reset that. HSE06, also in our DFT code, ran on the whole cell at r²SCAN's structures. Its value is its difference from r²SCAN on 3×3, added to r²SCAN's. Taking that on 2×2 instead moves the energies and shifts that are given by up to 0.03 eV. For 6 of HSE06's sites our DFT code warned that a state with a gap or unpaired electrons might lie lower, which wasn't pursued. Band edges are the bulk crystal's in the same functional, placed in the cell by the potential at its atoms. For the lower density, only each region's lowest site, and any undistorted rival of a distorted one, were relaxed again by r²SCAN in a wider cell, with spin where they had it and values on 2×3. The meshes leave a change of under about 0.03 eV between the densities unresolved. A site has spin only where a moment is given. Nothing has spin–orbit coupling.", "check_against_measurements": "This method failed its check against measurements: r²SCAN missed 14 segregation and partition energies at silicides and germanides by 0.46 eV (root mean square), against 0.28 eV for guessing zero, though nearly all of those rest on one study each and about half weren't at equilibrium. Its shifts at the lowest site missed 22 measured changes in the effective barrier, mostly at unknown densities of dopant, by 0.26 eV, against 0.29 eV for guessing no change, and had the right sign for only 11 of the 15 that were 0.1 eV or more. No measurement tested the segregation energy from the semiconductor's interior, which site is lowest, the barriers themselves, or any value in HSE06 or at the lower density.", "numerical_checks": "In 24 cases at contacts, r²SCAN single points in VASP came within 0.08 eV of our DFT code's for one segregation energy each and any shift, and a finer k-mesh moved those by up to 0.04 eV. A longer search found no lower site for that energy but for a form of Se in Si that only a dense sheet can take. A slab thinner by a fifth moved four dopants' energies at one contact by up to 0.07 eV from the semiconductor's interior and 0.13 eV from the metal's.", "limits": "This is one ordered interface at 0 K, with one dopant atom in each cell. It has no steps, dislocations, vacancies, clusters or second phases, which can dominate a real sample, and nothing tests whether so much of the dopant would dissolve.", "interface": "Calculated figures here are r²SCAN's, unless another method is named. C49-TiSi₂ (space group Cmcm, with a = 3.53, b = 13.52 and c = 3.57 Å before straining) is laid with its (021) face on Si(110), and its [−1 0 0] direction along the semiconductor's [0 0 1]. The semiconductor has r²SCAN's own lattice, and the contact is strained to fit it, by +2.9% along that direction and +0.8% across it. That leaves it under a mean tension of 3.5 GPa, which a relaxed film lacks. That stress lowers a dopant's energy inside the contact by about 0.11 eV for each 5 Å³ that it adds, and does the opposite for one that shrinks the crystal. This orientation was picked because it fits a small cell, and needn't be the one in which a real film grows. The Si ends in a plane of 8 Si. The next plane has 1 Si, and the one over it 3 Si. The bonds from the semiconductor to the contact, up to 1.2 times the sum of the covalent radii, are 12 Si–Ti of 2.58 to 3.14 Å and 5 Si–Si of 2.30 to 2.45 Å. The slab has 29 Å of the semiconductor under 16 Å of the contact. The contact's far face is held on the strained crystal's sites, and is bare. Hydrogen closes every bond of the semiconductor's far face. The learned potential PET-MAD searched over where each crystal ends and how the two lie, with single atoms of Ti and Si added or removed, and r²SCAN relaxed 10 of its lowest structures. The lowest of those was taken. Short anneals with that potential then found no lower arrangement of the same atoms. The search may have missed a lower structure, and kept only abrupt ones, so any mixing or further reaction of the two crystals is left out. The structure wasn't compared with a measured one.", "definitions": "The segregation energy is that of the cell with S on the lowest site found at the interface, less that with it on the lowest found in one side's interior, both in place of Si. It is negative where the dopant prefers the interface, which reaches from about 4.9 Å under the boundary to 3.2 Å over it. The boundary is the height at which Si, below, meets C49-TiSi₂. The energies in sites count from that lowest site at the interface. Every cell is neutral and has one dopant, so in an interior too the dopants form a sheet. Its carriers can pass to the other side, 1 to 2 nm away, so that reference isn't a bulk crystal's at a set Fermi level. The shift is the doped cell's barrier for electrons less the clean cell's, from the electrostatic potential at the deep atoms of each side, so that it includes any band bending in the first 1 to 2 nm. The barrier for holes changes by as much the other way. A barrier lies between the Fermi level and a band edge of bulk Si, and is negative where the Fermi level is in that band. S was also tried in place of Ti or as an interstitial, with DFT only where the potential put that near the lowest. Sites that replace different atoms are compared at the chemical potentials that the crystals Si and TiSi₂ set.", "warnings": ["In r²SCAN the fit leaves C49-TiSi₂ under a mean tension of 3.5 GPa, which can move a misfitting dopant's energy there by tenths of an eV from a relaxed film's.", "Some of these results are doubtful; see the notes after them."], "dopant_density_in_1e14_per_cm2": 1.19, "segregation_energy_eV": {"from the interior of Si": {"r2SCAN": -2.34, "HSE06": -2.4}, "from the interior of C49-TiSi₂": {"r2SCAN": -1.37, "HSE06": -1.34}}, "electron_barrier_shift_eV": {"r2SCAN": -0.01, "HSE06": -0.01}, "lowest_site_at_the_interface": {"relaxed_in": "r2SCAN", "place": "the fourth atomic layer of C49-TiSi₂", "sort": "in place of Si", "height_over_the_boundary_A": 2.5, "neighbours": "6 Ti at 2.46 to 2.77 Å and 1 Si at 2.51 Å", "replaces_atom": 155}, "partition_energy_eV": {"inside C49-TiSi₂ less inside Si": {"r2SCAN": -0.98, "HSE06": -1.06}}, "barriers_eV": {"r2SCAN": {"clean": {"for electrons": 0.41, "for holes": 0.37}, "doped": {"for electrons": 0.4, "for holes": 0.38}}, "HSE06": {"clean": {"for electrons": 0.56, "for holes": 0.59}, "doped": {"for electrons": 0.55, "for holes": 0.6}}}, "at_a_lower_density_in_r2SCAN": {"dopant_density_in_1e14_per_cm2": 0.6, "segregation_energy_eV": {"from the interior of Si": -2.33, "from the interior of C49-TiSi₂": -1.35}, "electron_barrier_shift_eV": 0.0, "neighbours_at_the_interface": "6 Ti at 2.45 to 2.77 Å and 1 Si at 2.50 Å"}, "over_all_sorts_of_site_in_r2SCAN": {"lowest_sort": {"at the interface": "as an interstitial", "inside Si": "in place of Si", "inside C49-TiSi₂": "in place of Si"}, "segregation_energy_eV": {"from the interior of Si": -3.32, "from the interior of C49-TiSi₂": -2.34}, "electron_barrier_shift_eV": 0.02}, "sites": [{"relaxed_in": "r2SCAN", "place": "the interior of Si", "sort": "in place of Si", "height_over_the_boundary_A": -16.2, "neighbours": "4 Si at 2.44 to 2.47 Å", "replaces_atom": 59, "counts_as_the_interface": false, "energy_eV": {"r2SCAN": 2.34, "HSE06": 2.4}, "raises_the_upper_ends_levels_against_the_lowers_by_eV": {"r2SCAN": 0.43}}, {"relaxed_in": "r2SCAN", "place": "the interior of Si", "sort": "as an interstitial", "height_over_the_boundary_A": -15.2, "neighbours": "2 Si at 2.10 Å", "largest_move_of_another_atom_A": 0.6, "counts_as_the_interface": false, "energy_eV": {"r2SCAN": 2.44}}, {"relaxed_in": "r2SCAN", "place": "the fifth atomic layer of Si", "sort": "in place of Si", "height_over_the_boundary_A": -8.5, "neighbours": "4 Si at 2.39 to 2.49 Å", "replaces_atom": 95, "counts_as_the_interface": false, "energy_eV": {"r2SCAN": 2.24}, "raises_the_upper_ends_levels_against_the_lowers_by_eV": {"r2SCAN": 0.39}}, {"relaxed_in": "r2SCAN", "place": "the third atomic layer of Si", "sort": "in place of Si", "height_over_the_boundary_A": -4.7, "neighbours": "3 Si at 2.30 to 2.37 Å", "replaces_atom": 113, "largest_move_of_another_atom_A": 1.2, "counts_as_the_interface": true, "energy_eV": {"r2SCAN": 1.54, "HSE06": 1.38}, "electron_barrier_shift_eV": {"r2SCAN": -0.41, "HSE06": -0.56}}, {"relaxed_in": "r2SCAN", "place": "the first atomic layer of Si", "sort": "in place of Si", "height_over_the_boundary_A": -0.7, "neighbours": "2 Si at 2.21 to 2.33 Å and 2 Ti at 2.93 to 3.15 Å", "replaces_atom": 117, "largest_move_of_another_atom_A": 0.7, "counts_as_the_interface": true, "energy_eV": {"r2SCAN": 0.12, "HSE06": 0.02}, "electron_barrier_shift_eV": {"r2SCAN": -0.23, "HSE06": -0.27}}, {"relaxed_in": "r2SCAN", "place": "the interface", "sort": "as an interstitial", "height_over_the_boundary_A": 0.1, "neighbours": "1 Si at 2.17 Å and 2 Ti at 2.35 to 2.48 Å", "largest_move_of_another_atom_A": 0.7, "counts_as_the_interface": true, "energy_eV": {"r2SCAN": -0.97, "HSE06": -1.09}, "electron_barrier_shift_eV": {"r2SCAN": 0.02, "HSE06": 0.03}}, {"relaxed_in": "r2SCAN", "place": "the second atomic layer of C49-TiSi₂", "sort": "in place of Si", "height_over_the_boundary_A": 0.8, "neighbours": "3 Si at 2.20 to 2.81 Å and 3 Ti at 2.55 to 2.89 Å", "replaces_atom": 139, "counts_as_the_interface": true, "energy_eV": {"r2SCAN": 0.12}, "electron_barrier_shift_eV": {"r2SCAN": -0.03}}, {"relaxed_in": "r2SCAN", "place": "the fourth atomic layer of C49-TiSi₂", "sort": "in place of Si", "height_over_the_boundary_A": 2.3, "neighbours": "6 Ti at 2.52 to 2.85 Å and 1 Si at 2.57 Å", "replaces_atom": 167, "counts_as_the_interface": true, "energy_eV": {"r2SCAN": 0.12}, "electron_barrier_shift_eV": {"r2SCAN": 0.0}}, {"relaxed_in": "r2SCAN", "place": "the fourth atomic layer of C49-TiSi₂", "sort": "in place of Si", "height_over_the_boundary_A": 2.5, "neighbours": "6 Ti at 2.46 to 2.77 Å and 1 Si at 2.51 Å", "replaces_atom": 155, "counts_as_the_interface": true, "energy_eV": {"r2SCAN": 0.0, "HSE06": 0.0}, "electron_barrier_shift_eV": {"r2SCAN": -0.01, "HSE06": -0.01}}, {"relaxed_in": "r2SCAN", "place": "the interior of C49-TiSi₂", "sort": "in place of Si", "height_over_the_boundary_A": 9.9, "neighbours": "2 Si at 2.47 to 2.54 Å and 6 Ti at 2.58 to 2.71 Å", "replaces_atom": 201, "counts_as_the_interface": false, "energy_eV": {"r2SCAN": 1.37, "HSE06": 1.34}}, {"relaxed_in": "r2SCAN", "place": "the interior of C49-TiSi₂", "sort": "in place of Si", "height_over_the_boundary_A": 10.2, "neighbours": "4 Ti at 2.61 to 2.65 Å and 4 Si at 2.63 to 2.65 Å", "replaces_atom": 204, "counts_as_the_interface": false, "energy_eV": {"r2SCAN": 1.42}}], "change_in_an_electrons_potential_energy": {"about": "In r²SCAN, with the dopant on that lowest site: the median over the other atoms in slices of 4 Å, against the deep atoms of Si.", "height_over_the_boundary_A": [-30, -27, -22, -17, -13, -9, -6, -2, 2, 6, 10, 14, 16], "eV": [0.0, 0.0, 0.0, 0.0, 0.0, 0.0, 0.0, 0.0, -0.04, 0.0, 0.01, 0.01, 0.01]}, "structures": {"about": "Cartesian positions in Å, both relaxed in r²SCAN. The doped one has the lowest site at the interface, and began from PET-MAD's relaxed structure. Atoms count from 1.", "cell": [[7.6993, 5.4442, 0.0], [-7.6993, 5.4442, 0.0], [0.0, 0.0, 60.3723]], "boundary_z": 37.36, "held_atoms": [1, 2, 3, 4, 13, 14, 15, 16, 25, 26, 27, 28, 37, 38, 39, 40, 49, 50, 51, 52, 53, 54, 55, 56, 190, 191, 193, 194, 208, 209, 211, 212, 226, 227, 229, 230], "clean": ["Si -1.937 8.172 7.717", "Si -3.861 4.068 7.717", "Si 7.688 5.440 9.626", "Si -1.936 6.799 9.626", "Si 1.914 2.717 11.548", "Si -0.011 9.523 11.548", "Si 3.839 5.439 13.472", "Si 1.914 1.356 13.472", "Si -1.936 2.718 15.397", "Si 3.839 4.078 15.397", "Si -0.010 5.439 17.322", "Si 5.764 6.801 17.322", "Si 1.913 2.728 7.717", "Si -0.012 9.512 7.717", "Si 3.838 5.440 9.626", "Si 1.913 1.355 9.626", "Si -1.936 2.718 11.548", "Si 3.838 4.078 11.548", "Si -0.011 5.439 13.473", "Si 5.763 6.801 13.472", "Si 1.914 8.162 15.396", "Si -0.011 4.079 15.397", "Si -3.860 5.440 17.321", "Si 1.914 6.800 17.321", "Si 1.913 8.172 7.717", "Si -0.012 4.067 7.717", "Si -3.861 5.440 9.626", "Si 1.913 6.799 9.626", "Si -1.936 8.162 11.548", "Si -3.861 4.078 11.548", "Si 7.688 5.439 13.471", "Si -1.936 6.801 13.472", "Si 1.914 2.718 15.397", "Si -0.011 9.523 15.396", "Si 3.839 5.439 17.322", "Si 1.914 1.357 17.322", "Si -1.937 2.728 7.717", "Si 3.838 4.068 7.717", "Si -0.011 5.440 9.626", "Si 5.763 6.800 9.626", "Si 1.914 8.162 11.548", "Si -0.011 4.078 11.548", "Si -3.861 5.439 13.472", "Si 1.914 6.801 13.472", "Si -1.935 8.162 15.397", "Si -3.860 4.079 15.397", "Si 7.689 5.440 17.320", "Si -1.935 6.801 17.322", "H -1.936 7.305 6.500", "H -3.862 4.935 6.500", "H 1.913 1.861 6.501", "H -0.012 10.379 6.500", "H 1.913 7.305 6.500", "H -0.012 4.935 6.501", "H -1.936 1.861 6.501", "H 3.838 4.935 6.501", "Si 1.914 8.162 19.245", "Si -0.010 4.079 19.248", "Si -3.860 5.440 21.171", "Si 1.915 6.800 21.169", "Si -1.934 8.161 23.096", "Si -3.860 4.079 23.096", "Si 7.689 5.441 25.011", "Si -1.935 6.800 25.022", "Si 1.916 2.719 26.953", "Si -0.009 9.522 26.929", "Si 3.842 5.436 28.877", "Si 1.915 1.363 28.883", "Si -1.944 2.722 30.797", "Si 3.851 4.063 30.800", "Si -1.935 8.162 19.246", "Si -3.860 4.079 19.246", "Si 7.689 5.440 21.167", "Si -1.935 6.800 21.171", "Si 1.915 2.718 23.099", "Si -0.010 9.523 23.089", "Si 3.841 5.439 25.023", "Si 1.915 1.358 25.025", "Si -1.938 2.720 26.947", "Si 3.841 4.078 26.949", "Si -0.011 5.435 28.881", "Si 5.762 6.803 28.871", "Si 1.909 8.163 30.771", "Si -0.017 4.080 30.818", "Si -1.935 2.718 19.246", "Si 3.840 4.079 19.247", "Si -0.010 5.439 21.173", "Si 5.764 6.801 21.171", "Si 1.915 8.162 23.092", "Si -0.010 4.079 23.099", "Si -3.861 5.440 25.021", "Si 1.915 6.799 25.016", "Si -1.934 8.160 26.947", "Si -3.862 4.082 26.947", "Si 7.690 5.448 28.841", "Si -1.933 6.797 28.873", "Si 1.913 2.721 30.821", "Si -0.007 9.532 30.751", "Si 1.915 2.718 19.247", "Si -0.010 9.523 19.244", "Si 3.840 5.439 21.172", "Si 1.915 1.357 21.173", "Si -1.935 2.718 23.096", "Si 3.840 4.078 23.097", "Si -0.010 5.439 25.026", "Si 5.764 6.802 25.021", "Si 1.916 8.160 26.937", "Si -0.010 4.077 26.953", "Si -3.863 5.441 28.875", "Si 1.915 6.795 28.858", "Si -1.920 8.156 30.798", "Si -3.868 4.080 30.800", "Si -0.016 5.416 32.767", "Si -1.931 1.365 32.726", "Si 1.970 8.216 34.485", "Si 0.027 4.072 34.738", "Si -3.828 5.177 36.768", "Si 1.849 7.325 36.621", "Si -3.853 5.446 32.722", "Si 1.914 6.763 32.666", "Si -2.017 8.195 34.639", "Si -3.829 4.114 34.658", "Si 0.054 10.661 36.359", "Si -2.172 6.932 36.632", "Si -0.839 9.582 38.281", "Si 3.836 5.439 32.712", "Si 1.926 1.373 32.760", "Si -1.928 2.738 34.653", "Si 3.776 4.157 34.702", "Si 0.058 5.795 36.368", "Si -1.783 1.261 36.507", "Si -0.927 5.861 38.452", "Si -0.009 0.020 32.652", "Si -1.951 6.802 32.733", "Si 1.923 2.638 34.775", "Si -0.028 9.418 34.446", "Si 3.695 5.748 36.577", "Si -5.761 6.617 36.711", "Si -0.884 2.389 38.343", "Si 3.460 3.811 37.837", "Ti -5.907 4.203 38.712", "Ti -2.708 4.162 39.197", "Si 3.177 4.163 40.140", "Si -0.045 4.115 39.810", "Ti -4.298 4.145 41.910", "Ti -1.010 4.147 42.243", "Si 5.409 4.145 40.952", "Si 4.766 4.153 43.231", "Si 1.624 4.154 42.867", "Si 0.838 9.595 41.258", "Si -0.685 9.585 44.054", "Si -5.241 4.147 44.416", "Ti 1.734 5.842 38.792", "Ti 5.031 5.885 39.145", "Si -4.489 6.006 39.908", "Si -0.051 0.528 39.714", "Ti 3.397 5.990 41.942", "Ti 6.713 5.953 42.242", "Si -2.392 5.982 40.961", "Si -2.950 5.960 43.251", "Si -6.068 5.946 42.853", "Si 0.809 5.967 41.312", "Si -0.700 5.972 44.057", "Si 2.452 5.966 44.427", "Ti 1.697 2.385 38.980", "Ti -2.565 7.814 39.154", "Si 3.210 7.746 39.802", "Si 0.053 7.771 39.653", "Ti -4.312 7.763 41.951", "Ti -0.957 7.783 42.200", "Si -2.394 2.307 40.921", "Si -2.949 2.338 43.232", "Si 1.637 7.789 42.833", "Si 0.769 2.312 41.362", "Si -0.705 2.331 44.064", "Si 2.441 2.332 44.429", "Ti -2.641 4.148 45.071", "Ti 0.670 4.152 45.345", "Si -1.275 9.592 46.350", "Si 3.281 4.152 45.997", "Ti -0.986 4.150 48.174", "Ti 2.315 4.150 48.453", "Si 0.960 9.592 47.187", "Si 0.353 9.594 49.489", "Si 4.948 4.151 49.139", "Si -3.594 4.150 47.578", "Ti 0.708 4.150 51.285", "Ti 3.945 4.150 51.566", "Si -5.113 4.150 50.340", "Si -5.576 4.150 52.676", "Si -1.013 9.594 52.303", "Si -1.942 4.149 50.745", "Si -3.331 4.150 53.500", "Si -0.195 4.150 53.872", "Ti 5.056 5.967 45.069", "Ti 0.673 0.514 45.343", "Si -1.281 5.969 46.355", "Si -4.418 5.962 45.999", "Ti 6.713 5.965 48.174", "Ti -5.383 5.964 48.455", "Si 0.956 5.967 47.187", "Si 0.351 5.966 49.490", "Si -2.754 5.965 49.140", "Si 4.107 5.963 47.577", "Ti 0.708 0.521 51.285", "Ti -3.752 5.963 51.568", "Si 2.586 5.966 50.338", "Si 2.124 5.965 52.676", "Si -1.013 5.965 52.303", "Si 5.756 5.965 50.746", "Si 4.368 5.965 53.500", "Si -0.195 0.521 53.872", "Ti -2.647 7.779 45.061", "Ti 0.677 7.780 45.339", "Si -1.287 2.333 46.361", "Si 3.283 7.781 45.998", "Ti -0.986 7.781 48.173", "Ti 2.317 7.780 48.454", "Si 0.953 2.332 47.187", "Si 0.351 2.336 49.490", "Si -2.751 2.336 49.141", "Si -3.595 7.779 47.579", "Ti 0.707 7.780 51.285", "Ti 3.947 7.779 51.566", "Si 2.587 2.335 50.339", "Si 2.124 2.336 52.676", "Si -1.013 2.336 52.303", "Si -1.943 7.779 50.749", "Si -3.331 7.780 53.500", "Si -0.195 7.780 53.872"], "doped": ["Si -1.937 8.172 7.721", "Si -3.861 4.068 7.721", "Si 7.688 5.440 9.629", "Si -1.936 6.799 9.630", "Si 1.913 2.715 11.552", "Si -0.012 9.520 11.550", "Si 3.837 5.434 13.475", "Si 1.912 1.351 13.475", "Si -1.938 2.710 15.399", "Si 3.837 4.071 15.399", "Si -0.014 5.430 17.324", "Si 5.761 6.791 17.323", "Si 1.913 2.728 7.721", "Si -0.012 9.512 7.721", "Si 3.838 5.440 9.630", "Si 1.913 1.355 9.630", "Si -1.937 2.715 11.552", "Si 3.838 4.076 11.551", "Si -0.013 5.434 13.476", "Si 5.762 6.796 13.475", "Si 1.912 8.154 15.399", "Si -0.013 4.071 15.399", "Si -3.863 5.430 17.324", "Si 1.911 6.791 17.322", "Si 1.913 8.172 7.721", "Si -0.012 4.067 7.721", "Si -3.861 5.440 9.630", "Si 1.913 6.799 9.630", "Si -1.937 8.159 11.552", "Si -3.862 4.076 11.551", "Si 7.687 5.435 13.475", "Si -1.937 6.795 13.475", "Si 1.912 2.710 15.400", "Si -0.013 9.515 15.397", "Si 3.836 5.430 17.324", "Si 1.911 1.347 17.324", "Si -1.937 2.728 7.721", "Si 3.838 4.068 7.721", "Si -0.011 5.440 9.630", "Si 5.763 6.800 9.630", "Si 1.913 8.159 11.552", "Si -0.012 4.076 11.551", "Si -3.862 5.435 13.475", "Si 1.912 6.795 13.474", "Si -1.938 8.154 15.399", "Si -3.863 4.071 15.398", "Si 7.686 5.430 17.322", "Si -1.938 6.791 17.323", "H -1.936 7.305 6.504", "H -3.862 4.935 6.504", "H 1.913 1.861 6.505", "H -0.012 10.379 6.504", "H 1.913 7.305 6.504", "H -0.012 4.935 6.505", "H -1.936 1.861 6.505", "H 3.838 4.935 6.505", "Si 1.911 8.149 19.246", "Si -0.014 4.066 19.248", "Si -3.865 5.425 21.172", "Si 1.910 6.786 21.169", "Si -1.940 8.144 23.097", "Si -3.866 4.062 23.096", "Si 7.683 5.422 25.011", "Si -1.941 6.781 25.021", "Si 1.910 2.697 26.953", "Si -0.016 9.500 26.928", "Si 3.835 5.412 28.874", "Si 1.907 1.339 28.883", "Si -1.951 2.695 30.795", "Si 3.843 4.036 30.795", "Si -1.939 8.149 19.248", "Si -3.864 4.067 19.247", "Si 7.684 5.426 21.168", "Si -1.940 6.786 21.172", "Si 1.909 2.701 23.100", "Si -0.015 9.506 23.089", "Si 3.835 5.420 25.022", "Si 1.909 1.338 25.025", "Si -1.945 2.699 26.946", "Si 3.835 4.056 26.946", "Si -0.018 5.411 28.880", "Si 5.755 6.779 28.869", "Si 1.901 8.137 30.769", "Si -0.025 4.055 30.815", "Si -1.939 2.706 19.248", "Si 3.836 4.066 19.247", "Si -0.015 5.425 21.174", "Si 5.759 6.786 21.171", "Si 1.909 8.145 23.093", "Si -0.016 4.062 23.099", "Si -3.866 5.421 25.021", "Si 1.909 6.780 25.015", "Si -1.940 8.138 26.947", "Si -3.869 4.060 26.946", "Si 7.682 5.424 28.841", "Si -1.940 6.773 28.872", "Si 1.905 2.696 30.821", "Si -0.014 9.506 30.750", "Si 1.911 2.706 19.249", "Si -0.014 9.511 19.244", "Si 3.835 5.425 21.173", "Si 1.910 1.342 21.173", "Si -1.941 2.701 23.097", "Si 3.835 4.061 23.096", "Si -0.016 5.419 25.026", "Si 5.758 6.782 25.021", "Si 1.909 8.139 26.937", "Si -0.017 4.055 26.952", "Si -3.870 5.418 28.874", "Si 1.908 6.771 28.856", "Si -1.927 8.130 30.797", "Si -3.875 4.054 30.797", "Si -0.024 5.388 32.766", "Si -1.940 1.334 32.721", "Si 1.961 8.184 34.482", "Si 0.013 4.035 34.732", "Si -3.818 5.139 36.739", "Si 1.847 7.264 36.602", "Si -3.860 5.421 32.717", "Si 1.906 6.734 32.662", "Si -2.024 8.168 34.640", "Si -3.839 4.081 34.646", "Si 0.051 10.632 36.361", "Si -2.175 6.898 36.628", "Si -0.875 9.577 38.270", "Si 3.827 5.410 32.705", "Si 1.917 1.345 32.760", "Si -1.940 2.700 34.650", "Si 3.770 4.127 34.692", "Si 0.043 5.761 36.355", "Si -1.779 1.227 36.505", "Si -0.906 5.863 38.455", "Si -0.016 -0.010 32.654", "Si -1.957 6.776 32.733", "Si 1.916 2.612 34.774", "Si -0.032 9.388 34.449", "Si 3.699 5.702 36.567", "Si -5.752 6.586 36.705", "Si -0.929 2.402 38.331", "Si 3.417 3.787 37.848", "Ti -5.931 4.320 38.753", "Ti -2.706 4.231 39.264", "Si 3.148 4.152 40.149", "Si -0.042 4.099 39.821", "Ti -4.321 4.185 41.892", "Ti -0.989 4.133 42.283", "Si 5.393 4.135 40.940", "Si 4.752 4.146 43.224", "Si 1.628 4.149 42.871", "Si 0.800 9.618 41.277", "Si -0.703 9.592 44.067", "Si -5.246 4.151 44.416", "Ti 1.725 5.843 38.799", "Ti 5.002 5.896 39.155", "S -4.432 6.047 39.841", "Si -0.122 0.536 39.720", "Ti 3.386 5.998 41.937", "Ti 6.668 5.957 42.258", "Si -2.195 5.971 40.981", "Si -2.950 5.962 43.228", "Si -6.107 5.949 42.869", "Si 0.805 5.975 41.319", "Si -0.695 5.975 44.068", "Si 2.447 5.968 44.427", "Ti 1.701 2.306 39.016", "Ti -2.566 7.768 39.171", "Si 3.175 7.788 39.783", "Si 0.067 7.799 39.645", "Ti -4.341 7.725 41.925", "Ti -0.948 7.806 42.220", "Si -2.419 2.331 40.919", "Si -2.960 2.347 43.232", "Si 1.637 7.798 42.836", "Si 0.728 2.306 41.386", "Si -0.714 2.329 44.078", "Si 2.437 2.333 44.428", "Ti -2.651 4.152 45.065", "Ti 0.668 4.152 45.349", "Si -1.290 9.593 46.357", "Si 3.278 4.153 45.999", "Ti -0.991 4.150 48.175", "Ti 2.311 4.151 48.454", "Si 0.951 9.592 47.188", "Si 0.349 9.594 49.491", "Si 4.943 4.150 49.141", "Si -3.599 4.151 47.579", "Ti 0.707 4.152 51.285", "Ti 3.943 4.150 51.568", "Si -5.115 4.150 50.340", "Si -5.576 4.150 52.676", "Si -1.013 9.594 52.304", "Si -1.945 4.149 50.748", "Si -3.331 4.150 53.500", "Si -0.195 4.150 53.872", "Ti 5.044 5.969 45.070", "Ti 0.666 0.516 45.346", "Si -1.288 5.971 46.358", "Si -4.423 5.963 45.999", "Ti 6.709 5.966 48.178", "Ti -5.388 5.964 48.454", "Si 0.954 5.969 47.188", "Si 0.349 5.966 49.490", "Si -2.757 5.966 49.141", "Si 4.102 5.965 47.579", "Ti 0.705 0.521 51.285", "Ti -3.756 5.963 51.570", "Si 2.584 5.967 50.340", "Si 2.124 5.965 52.676", "Si -1.013 5.965 52.304", "Si 5.755 5.965 50.750", "Si 4.368 5.965 53.500", "Si -0.195 0.521 53.872", "Ti -2.658 7.776 45.056", "Ti 0.674 7.785 45.340", "Si -1.300 2.335 46.369", "Si 3.279 7.781 46.001", "Ti -0.990 7.780 48.175", "Ti 2.313 7.781 48.455", "Si 0.946 2.334 47.189", "Si 0.347 2.337 49.493", "Si -2.756 2.336 49.145", "Si -3.599 7.780 47.579", "Ti 0.705 7.779 51.284", "Ti 3.945 7.779 51.569", "Si 2.584 2.335 50.339", "Si 2.124 2.336 52.676", "Si -1.013 2.336 52.304", "Si -1.946 7.778 50.752", "Si -3.331 7.780 53.500", "Si -0.195 7.780 53.872"]}, "notes_on_the_results": {"warnings": ["At the interface r²SCAN puts S 0.97 eV lower as an interstitial, so the main values aren't those of its lowest site.", "On some of the other sites r²SCAN's Fermi level reaches a band edge, which limits their shifts."]}, "run_times": ["r²SCAN relaxation in our DFT code, 37 runs (230 to 231 atoms): 370 to 1,202 s each on 16 vCPUs (AMD EPYC).", "search of the dopant's sites with the learned potential PET-MAD (230 atoms): 2,035 s on 16 vCPUs (AMD EPYC).", "r²SCAN single point in our DFT code, 28 runs (2 to 231 atoms): 3 to 949 s each on 16 vCPUs (AMD EPYC).", "r²SCAN single point in our DFT code, 8 runs (230 to 460 atoms): 202 to 526 s each on 32 vCPUs (AMD EPYC).", "HSE06 single point in our DFT code, 7 runs (230 to 231 atoms): 322 to 522 s each on 60 vCPUs (AMD EPYC, Intel Xeon).", "HSE06 single point in our DFT code, 7 runs (230 to 231 atoms): 225 to 270 s each on 32 vCPUs (AMD EPYC).", "HSE06 single point in our DFT code (2 atoms): 7 s on 16 vCPUs (AMD EPYC).", "r²SCAN relaxation in our DFT code, 4 runs (460 atoms): 516 to 649 s each on 32 vCPUs (AMD EPYC).", "r²SCAN band edges of a bulk crystal in our DFT code, 2 runs (2 atoms): 5 s each on 16 vCPUs (AMD EPYC).", "HSE06 band edges of a bulk crystal in our DFT code (2 atoms): 7 s on 16 vCPUs (AMD EPYC)."]}